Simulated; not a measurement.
{"formula": "K3ScSb2", "space_group": "Ibam", "property": "Bader charges", "method": {"name": "r²SCAN+rVV10, with Bader's analysis of the density", "program": "our DFT code", "known_error": "In our tests on over 100 crystals, our DFT code's and VASP's mean charges of an element differed by 0.01 e in the median, and by about 0.3 e at most, in perchlorates, where our DFT code's match a calculation with all the electrons."}, "notes": ["A Bader charge is not an oxidation state: in a salt it's usually smaller, and in an alloy it also counts how the atoms share the space.", "Our own script averages the atoms' charges, and gives any maximum of the density on a bond between two like atoms of a non-metal or metalloid to those atoms.", "The values leave out spin–orbit coupling.", "The remaining notes are on the crystal's structure and ground state.", "The gap in r²SCAN+rVV10 is typically 20 to 30% too narrow, by our tests."], "structure": {"cell": {"a": 8.259, "b": 15.762, "c": 7.222}, "sites": [["K", "4a", 0, 0, 0.25], ["K", "8j", 0.2102, 0.3168, 0], ["Sc", "4b", 0.5, 0, 0.25], ["Sb", "8j", 0.1934, 0.5998, 0]], "relaxed_in": "r²SCAN+rVV10", "starting_structure": "a calculated one from the Alexandria database"}, "values": {"mean_charges_e": {"K": 0.75, "Sc": 1.54, "Sb": -1.9}, "mean_basin_volumes_Å3": {"K": 26.6, "Sc": 14.1, "Sb": 68.9}}, "ground_state": {"method": "r²SCAN+rVV10", "program": "our DFT code", "energy_above_hull_meV_per_atom": 0, "magnetic_order": "none"}, "run_times": {"this_property": ["Our DFT code, r²SCAN+rVV10 single point with Bader charges (12 atoms, 75 k-points): 67 s on 4 vCPUs (Intel Xeon)."]}}